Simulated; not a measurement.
{"formula": "MnAuO3", "space_group": "P2_1/m", "property": "lattice thermal conductivity", "of": {"temperature_K": 300}, "method": {"name": "the phonons' Boltzmann equation with three-phonon, four-phonon and isotope scattering but none by spins, and wave-like tunnelling between branches, on forces from r²SCAN+U", "program": "The DFT code, phono3py 4.13 and FourPhonon 1.3, with our own scripts for the force constants", "known_error": "In our test of r²SCAN near 300 K on 44 crystals that are bonded in three dimensions, it lay typically 13% above single crystals' measured values and 50% above polycrystals', and one in ten was off by a factor of 2. None of those was a metal or a magnet, or held hydrogen."}, "notes": ["The conductivity is a mean over directions, for the perfect lattice as it is at 0 K, whether or not that survives to this temperature.", "The force constants were fitted to the forces in 70 randomly displaced supercells, with Born charges found by perturbation theory with PBEsol+U, on the crystal as relaxed in that, with a U of 3.9 eV on Mn.", "The forces are those of the antiferromagnetic state that was calculated, at 0 K. Heat that the spins carry is left out, and so is their scattering of phonons. That scattering would lower the lattice's part, above all where the spins are disordered. In our test at 300 K, MnF₂, MnO and MnTe, and NiO and Fe₂O₃ with a U, came out at 0.7 to 1.4 times their measured conductivities, but Cr₂O₃ at 3.4 times.", "The strongest bonds set the cubic forces' share, which says little of a loosely held atom.", "The carriers' medians are weighted by the heat that each mode carries, and that of the free path needn't be the product of the other two. These medians follow whichever modes still carry the heat, so more scattering can raise them.", "The carriers' speed along a direction is only its part that way, and the figures that name no direction are of the mean.", "Branches are counted from the lowest at each wavevector.", "The phonons' mesh has 891 wavevectors, and a listed mode's share of the heat is that of all its equivalent wavevectors together. The modes nearest Γ also stand for the longer waves that the mesh misses, so their shares, and those of the lowest frequencies, depend on the mesh.", "Tunnelling between branches is in the conductivity, and is left out of the shares of the heat and of the medians.", "The grains' walls are taken to scatter every phonon. The values by axis within one grain include tunnelling.", "The crystal is taken as perfectly ordered, and any mixing of its elements on one kind of site, as in a solid solution, would usually lower the conductivity, and greatly if their masses differ widely.", "An element's sites are numbered in the order in which the structure lists them.", "The heat capacity and the diffusivity too are the vibrations' alone.", "Wavevectors q are in the reciprocal axes of the conventional cell.", "The values leave out spin–orbit coupling.", "The remaining notes are on the crystal's structure and ground state.", "In our tests on oxides, the gap in r²SCAN with a U missed measured ones by 0.5 eV on average, and was about as often too wide as too narrow.", "r²SCAN+U can choose the wrong magnetic order, or give one to a crystal that really has none."], "values": {"conductivity_W_per_m_K": 24, "conductivity_by_axis_W_per_m_K": {"a": 15, "b": 35, "c": 21}, "principal_conductivities_W_per_m_K": [10, 28, 35], "isotopically_pure_conductivity_W_per_m_K": 24, "conductivity_in_100_nm_grains_W_per_m_K": 13, "conductivity_by_axis_within_one_100_nm_grain_W_per_m_K": {"a": 7.7, "b": 21, "c": 9.8}, "frequency_below_which_heat_is_carried_in_100_nm_grains_cm-1": {"50%": 90, "90%": 269}, "percent_of_heat_by_the_lowest_three_branches_in_100_nm_grains": 57, "lattice_thermal_diffusivity_mm2_per_s": 10, "isochoric_heat_capacity_MJ_per_m3_K": 2.38, "heat_carriers": {"median_free_path_nm": 75, "median_speed_km_per_s": 2.8, "median_lifetime_ps": 26, "percent_of_heat_capacity_that_carries_half_the_heat": 2.4}, "heat_carriers_along_the_best_direction": {"median_speed_km_per_s": 2.3, "median_lifetime_ps": 23, "percent_of_heat_capacity_that_carries_half_the_heat": 2.4}, "heat_carriers_along_the_worst_direction": {"median_speed_km_per_s": 1.8, "median_lifetime_ps": 46, "percent_of_heat_capacity_that_carries_half_the_heat": 0.38}, "frequency_below_which_heat_is_carried_cm-1": {"50%": 63, "90%": 194}, "percent_of_heat_by_frequency_cm-1": {"0 to 50": 39, "50 to 100": 32, "100 to 150": 16, "150 to 200": 4, "200 to 250": 3, "250 to 300": 2, "over 300": 4}, "percent_of_heat_by_branch": {"1": 25, "2": 31, "3": 17, "4": 5, "5": 6, "6": 4, "7 to 30": 12}, "modes_that_carry_the_most_heat": [{"branch": 2, "at": "q = (0, 0, 1/9)", "equivalent_wavevectors": 2, "frequency_cm-1": 20, "speed_km_per_s": 2.8, "lifetime_ps": 480, "percent_of_heat": 2.3}, {"branch": 2, "at": "q = (0, 1/9, 0)", "equivalent_wavevectors": 2, "frequency_cm-1": 17, "speed_km_per_s": 2.8, "lifetime_ps": 520, "percent_of_heat": 1.9}, {"branch": 2, "at": "q = (0, 1/9, 1/9)", "equivalent_wavevectors": 4, "frequency_cm-1": 35, "speed_km_per_s": 3.9, "lifetime_ps": 100, "percent_of_heat": 1.5}, {"branch": 2, "at": "q = (1/11, 1/9, 0)", "equivalent_wavevectors": 4, "frequency_cm-1": 33, "speed_km_per_s": 3.9, "lifetime_ps": 110, "percent_of_heat": 1.4}, {"branch": 3, "at": "q = (0, 1/9, 0)", "equivalent_wavevectors": 2, "frequency_cm-1": 36, "speed_km_per_s": 5.5, "lifetime_ps": 95, "percent_of_heat": 1.4}, {"branch": 2, "at": "q = (1/11, 1/9, 1/9)", "equivalent_wavevectors": 4, "frequency_cm-1": 44, "speed_km_per_s": 4.0, "lifetime_ps": 100, "percent_of_heat": 1.3}, {"branch": 2, "at": "q = (1/11, 0, 0)", "equivalent_wavevectors": 2, "frequency_cm-1": 18, "speed_km_per_s": 3.4, "lifetime_ps": 190, "percent_of_heat": 1.2}, {"branch": 1, "at": "q = (0, 0, 1/9)", "equivalent_wavevectors": 2, "frequency_cm-1": 20, "speed_km_per_s": 3.4, "lifetime_ps": 170, "percent_of_heat": 1.2}], "heat_capacity_weighted_anharmonic_linewidth_percent_of_frequency": 0.88, "cubic_forces_at_classical_thermal_displacements_percent_of_harmonic": 14, "four_phonon_percent_of_heat_carrying_phonons_scattering": 5, "tunnelling_percent_of_conductivity": 1}, "structure": {"cell": {"a": 4.47, "b": 5.939, "c": 4.942, "beta": 97.15}, "sites": [["Mn", "2e", 0.4692, 0.25, 0.5297], ["Au", "2a", 0, 0, 0], ["O", "2e", 0.249, 0.25, 0.8805], ["O", "4f", 0.2681, 0.5047, 0.3501]], "relaxed_in": "r²SCAN+U (U = 1.7 eV on Mn)", "starting_structure": "a calculated one from the Alexandria database"}, "ground_state": {"method": "r²SCAN+U", "program": "dft", "energy_above_hull_meV_per_atom": 72, "magnetic_order": "antiferromagnetic"}, "notes_on_the_results": {"notes": ["The direction of the lowest principal value lies 31° from a.", "The conductivity would be 5% higher without four-phonon scattering, and 1% lower in the relaxation-time approximation.", "Our own correction for the longest sound waves, which phono3py's mesh samples poorly, gives 10% of the conductivity.", "By the fitted force constants, the lowest optical mode at Γ is 111 cm⁻¹, with 90% of its kinetic energy on Au; and the lowest mode of the waves that double the cell, at q = (1/2, 0, 1/2), is 43 cm⁻¹, with 68% of its kinetic energy on Au, 17% on Mn and 14% on O (10% on O2). A mode can be low because its atoms are heavy, so these shares needn't show which atom is held most loosely.", "A separate calculation of its harmonic spectrum, by frozen waves, found no imaginary mode at its own wavevectors."]}, "run_times": {"this_property": ["Drawing of randomly displaced supercells: 2 s on 4 vCPUs (AMD EPYC).", "r²SCAN+U single point, 74 runs (spin-polarised): from 27 s (60 atoms, 8 k-points) to 2.5 min (100 atoms, 12 k-points) on 16 vCPUs (AMD EPYC), summing to 76 min.", "PBEsol+U single point, 4 runs (20 atoms, spin-polarised): from 9 s (24 k-points, light settings) to 11 s (36 k-points) on 4 vCPUs (AMD EPYC), summing to 41 s.", "PBEsol+U single point (20 atoms, 160 k-points, spin-polarised): 14 s on 16 vCPUs (AMD EPYC).", "PBEsol+U search for the lowest filling of the orbitals, 2 runs (20 atoms, 18 k-points, spin-polarised, light settings): 8 to 11 s each on 4 vCPUs (AMD EPYC).", "PBEsol+U relaxation (20 atoms, 36 k-points, spin-polarised, 7 steps): 12 s on 16 vCPUs (AMD EPYC).", "PBEsol+U single point with band energies, 3 runs (20 atoms, 160 k-points, spin-polarised): from 21 s (bands at 51 k-points) to 27 s (bands at 103 k-points) on 16 vCPUs (AMD EPYC), summing to 69 s.", "PBEsol+U DFPT permittivity and Born charges with their ground state (20 atoms, 96 k-points, further k-points of its own for the field's response, spin-polarised): 84 s on 16 vCPUs (AMD EPYC).", "phono3py and FourPhonon, phonon Boltzmann transport with three-phonon scattering and randomly sampled four-phonon processes, after a fit of force constants to given forces (10 atoms, 891 three-phonon q-points): 7.7 min on 16 vCPUs (AMD EPYC).", "Together these used 23 vCPU-hours."]}}